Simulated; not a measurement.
{"material": "amorphous SiO₂/largely crystalline HfO₂ with an oxide layer of 75% Tb and 25% Sc", "family": "dipole layers between amorphous silica and largely crystalline hafnia", "design": {"dopant": "Sc", "codopant": "Tb", "share": 75}, "added_cations_1e14_per_cm2": {"Sc": 1.81, "Tb": 5.44}, "method": "Learned potentials made this structure. NEP89 quenched the two films, and PET-MAD relaxed them, and then, with every mass set to 25 u, melted the middle of the stack at 5000 K, held it at 3200 K for 4.5 ps, cooled it to 1400 K in 9 ps and then to 100 K, and relaxed it. r²SCAN in our DFT code at 500 eV (PAW, Γ point, dipole correction) then relaxed it for up to 12 steps, towards 0.12 eV/Å. Atoms tagged 0 stayed where the potentials put them, and those tagged 2 moved as one body. The undoped stacks' and crystalline oxides' values were calculated beforehand in our DFT code, with the same PAW files. A threshold shift is the vacuum step of a blank, which is the same stack with a layer of HfO₂, less this stack's. The learned potential is poor for open 4f shells, so it melted Y in place of Tb, and only the DFT relaxation tells the two apart. There Tb is trivalent, with its 4f electrons held in the core, so their levels are left out of the gap.", "check_against_measurements": "This method missed its check: for six elements, differences between mean shifts were 0.32 V off, where 0.25 was allowed and predicting no change gives 0.44. That supports a large change's direction, and not its size. The other quantities are unchecked. Measured with Sc alone, in other stacks: −0.05 V for a whole film of its oxide, with fixed charge taken out (Adachi et al., ECS Transactions 11(4), 157, 2007). No measured shift was compared for Tb.", "limits": "There is no silicon channel, gate metal or fixed charge, and the layer was put at the interface by hand. The potentials have no explicit long-range electrostatics. PET-MAD's energies favour large dipoles more than r²SCAN's do, so it probably exaggerates differences between layers. The slab's free faces can set its gap. The melt's height is fixed by an assumed volume for each oxide, which the added thickness mostly repeats.", "note": "This is one small glass. Its step scatters from glass to glass by 0.6 to 1.2 V, depending on the layer, so only the mean of many is a prediction. A state's shares are as our DFT code divides it among the atoms, and another division would give other shares.", "caution": "Some of these results are doubtful; see the notes after them.", "zero_of_the_shifts": "The blank only adds HfO₂ to HfO₂, which should shift nothing, yet its vacuum step lies 0.26 ± 0.05 V from that of the stack with no layer, for an unknown cause. So the zero of these shifts is unsure by about that much, and those from the blank were mostly more negative than the measured ones. This layer's mean shift is negative from the blank and positive from the stack with no layer, so the calculation doesn't show which way it moves a threshold.", "threshold_shift_of_all_cells_V": {"mean": -0.254, "standard_error": 0.078, "cells": 127, "mean_from_the_stack_with_no_layer": 0.014}, "r2SCAN": {"vacuum_step_hafnia_less_silica_eV": -1.523, "slab_gap_eV": 4.097, "highest_filled_state_shares": {"Si": 0.04, "O": 0.95, "Hf": 0.0, "Tb": 0.01, "Sc": 0.0}, "lowest_empty_state_shares": {"Si": 0.01, "O": 0.42, "Hf": 0.53, "Tb": 0.02, "Sc": 0.02}, "threshold_shift_V": 0.043, "largest_force_left_eV_per_angstrom": 0.217, "dopants": {"Sc": {"effective_coordination_number": 4.79, "oxygen_bond_angstrom": 2.1, "share_of_its_oxygens_on_Si": 0.25, "share_of_its_oxygens_on_Hf": 0.62}, "Tb": {"effective_coordination_number": 5.29, "oxygen_bond_angstrom": 2.258, "share_of_its_oxygens_on_Si": 0.31, "share_of_its_oxygens_on_Hf": 0.69}}, "Si_O_Si_bridges": 39, "oxygens_on_one_Si": 18, "O_O_bonds": 0}, "structure_from_the_learned_potentials": {"cell_angstrom": [10.5, 10.5, 29.0], "elements": "Si O Si O O O O O O Si O O Si O O O Si O O O Si O O O Si O O O O O Si O Si Si Si Si Si Si O O O O O Si Si O O O Si O O Si O Si Si O O Si O Si O O O O Si O O O O O Si O O Hf O O O O O O O O Hf Hf O Hf O O Hf O O O O O O O O O Hf Hf Hf Hf Hf Hf Hf O Hf O O O O O Hf Hf Hf Hf O O O Hf O O O Hf O O O Hf O O O O O Hf Hf O O O O Hf O Hf O O Tb Sc O O Tb Sc O O Tb Tb O Tb O O O O Tb O O O", "tags": "00101001100001000111111100000101000011100011011011010110011001000110111021122122111211212121211222121211122111121121221122221122221212211212122111111111111111111111", "positions_angstrom": [[4.132, 8.754, 5.913], [2.688, 8.373, 5.211], [8.08, 9.213, 14.068], [7.721, 10.191, 6.274], [9.293, 10.269, 13.591], [3.812, 10.216, 6.521], [1.936, 1.716, 6.031], [4.159, 3.362, 10.41], [6.764, 9.462, 13.087], [5.612, 3.394, 6.625], [0.353, 2.418, 8.121], [10.269, 0.332, 6.627], [8.254, 7.881, 8.448], [9.383, 2.927, 10.296], [8.756, 3.938, 7.883], [3.432, 5.638, 8.331], [9.342, 2.672, 8.714], [3.068, 10.485, 10.89], [1.423, 3.957, 12.087], [6.766, 2.957, 10.466], [5.916, 8.586, 12.045], [5.94, 5.395, 9.973], [1.359, 6.58, 12.895], [1.907, 6.024, 10.289], [0.407, 1.832, 6.583], [3.043, 1.366, 8.3], [9.001, 9.326, 8.431], [4.945, 4.82, 6.201], [0.233, 7.231, 5.532], [7.536, 9.468, 15.617], [9.237, 6.753, 5.971], [3.344, 8.063, 9.735], [8.638, 3.799, 6.256], [2.546, 6.866, 8.956], [3.883, 5.871, 6.776], [1.753, 7.31, 6.058], [2.055, 5.527, 11.87], [8.488, 1.585, 18.804], [5.573, 9.313, 10.61], [9.83, 2.774, 5.755], [2.514, 5.866, 5.881], [5.71, 3.415, 8.229], [7.791, 2.976, 18.316], [2.977, 0.694, 14.685], [7.04, 8.724, 6.055], [9.904, 4.495, 13.769], [3.57, 1.848, 13.731], [8.46, 1.379, 8.236], [5.561, 3.799, 9.784], [1.632, 10.387, 14.05], [4.424, 7.41, 6.801], [0.107, 0.482, 14.2], [5.634, 8.903, 5.251], [7.126, 6.154, 10.776], [0.717, 3.605, 13.571], [9.16, 6.843, 7.594], [8.917, 5.226, 5.543], [3.916, 9.166, 10.77], [7.959, 7.229, 9.877], [3.354, 1.25, 6.732], [6.888, 8.104, 7.576], [3.541, 5.341, 12.615], [7.098, 3.296, 5.959], [4.581, 2.198, 6.22], [8.854, 0.055, 7.386], [1.774, 6.735, 18.21], [8.124, 2.631, 12.649], [1.863, 7.658, 7.678], [8.113, 5.022, 11.387], [6.467, 7.075, 11.944], [8.099, 3.37, 11.264], [8.114, 7.74, 5.308], [9.156, 1.63, 23.735], [8.607, 8.758, 17.452], [7.418, 5.15, 20.204], [6.347, 1.627, 23.785], [9.157, 5.132, 23.732], [7.669, 8.686, 20.102], [1.417, 3.378, 21.973], [3.912, 8.628, 23.736], [5.176, 8.512, 19.817], [6.732, 5.216, 17.785], [1.505, 8.436, 17.14], [10.451, 10.377, 23.362], [10.15, 8.287, 16.278], [1.091, 3.542, 19.789], [3.907, 1.635, 23.731], [4.944, 5.824, 19.409], [7.784, 1.629, 22.262], [4.627, 3.466, 17.868], [3.948, 6.878, 21.776], [2.072, 1.625, 20.07], [9.163, 8.63, 23.735], [5.382, 1.728, 19.72], [1.755, 3.424, 17.854], [3.904, 5.132, 23.736], [6.346, 5.128, 23.786], [3.942, 3.385, 21.776], [5.96, 3.79, 19.232], [5.201, 6.879, 23.362], [5.319, 9.002, 16.362], [2.536, 5.13, 22.26], [8.797, 4.811, 17.494], [6.786, 6.908, 19.399], [3.661, 7.319, 19.39], [6.667, 3.379, 21.972], [10.454, 6.879, 23.357], [0.075, 5.447, 16.524], [8.06, 5.325, 15.638], [3.967, 9.97, 15.146], [1.78, 3.978, 14.772], [9.193, 3.378, 21.778], [2.01, 5.176, 16.576], [0.614, 1.856, 16.912], [7.784, 5.129, 22.261], [6.256, 10.336, 19.602], [9.196, 10.377, 21.778], [1.097, 5.129, 23.783], [8.016, 0.175, 18.105], [0.949, 10.323, 19.777], [1.097, 1.628, 23.789], [6.353, 8.63, 23.787], [6.67, 10.378, 21.97], [5.196, 3.379, 23.36], [5.928, 3.923, 14.635], [7.83, 1.306, 20.228], [6.672, 6.88, 21.975], [5.204, 10.377, 23.36], [1.42, 10.379, 21.973], [3.947, 10.376, 21.779], [2.148, 8.678, 20.15], [9.197, 6.88, 21.775], [10.167, 1.584, 18.845], [2.539, 8.63, 22.262], [2.533, 1.629, 22.262], [10.078, 4.628, 19.217], [2.093, 5.162, 20.193], [1.423, 6.881, 21.968], [8.786, 6.819, 18.388], [10.447, 3.378, 23.362], [1.753, 10.47, 17.959], [7.789, 8.629, 22.263], [1.104, 8.627, 23.785], [3.693, 8.217, 17.497], [8.148, 3.362, 14.592], [5.967, 5.524, 15.883], [5.251, 10.481, 17.818], [10.322, 0.479, 15.796], [2.636, 1.956, 10.205], [4.008, 3.796, 14.038], [10.371, 8.884, 18.804], [2.484, 1.502, 16.052], [3.432, 7.133, 14.034], [3.748, 1.573, 18.186], [0.26, 2.033, 13.663], [10.184, 6.575, 14.573], [4.236, 8.463, 12.336], [8.64, 7.755, 13.83], [5.351, 7.373, 15.156], [1.882, 7.159, 15.588], [0.06, 6.738, 19.798], [9.566, 3.017, 16.453], [6.682, 8.026, 17.608], [3.808, 5.263, 15.55]]}, "structure_after_r2SCAN": {"cell_angstrom": [10.5, 10.5, 29.0], "elements": "Si O Si O O O O O O Si O O Si O O O Si O O O Si O O O Si O O O O O Si O Si Si Si Si Si Si O O O O O Si Si O O O Si O O Si O Si Si O O Si O Si O O O O Si O O O O O Si O O Hf O O O O O O O O Hf Hf O Hf O O Hf O O O O O O O O O Hf Hf Hf Hf Hf Hf Hf O Hf O O O O O Hf Hf Hf Hf O O O Hf O O O Hf O O O Hf O O O O O Hf Hf O O O O Hf O Hf O O Tb Sc O O Tb Sc O O Tb Tb O Tb O O O O Tb O O O", "tags": "00101001100001000111111100000101000011100011011011010110011001000110111021122122111211212121211222121211122111121121221122221122221212211212122111111111111111111111", "positions_angstrom": [[4.132, 8.754, 5.913], [2.688, 8.373, 5.211], [8.089, 9.556, 13.7], [7.721, 10.191, 6.274], [9.398, 10.549, 13.424], [3.812, 10.216, 6.521], [1.936, 1.716, 6.031], [4.124, 3.481, 10.385], [6.85, 9.809, 12.64], [5.612, 3.394, 6.625], [0.353, 2.418, 8.121], [10.269, 0.332, 6.627], [8.254, 7.881, 8.448], [9.35, 2.984, 10.284], [8.756, 3.938, 7.883], [3.432, 5.638, 8.331], [9.342, 2.672, 8.714], [3.015, 10.518, 10.772], [1.345, 4.137, 12.026], [6.71, 3.001, 10.492], [5.98, 8.783, 11.766], [5.934, 5.449, 9.909], [1.305, 6.779, 12.705], [1.748, 6.067, 10.162], [0.407, 1.832, 6.583], [3.043, 1.366, 8.3], [9.001, 9.326, 8.431], [4.945, 4.82, 6.201], [0.233, 7.231, 5.532], [7.51, 9.881, 15.205], [9.237, 6.753, 5.971], [3.337, 8.038, 9.743], [8.638, 3.799, 6.256], [2.546, 6.866, 8.956], [3.883, 5.871, 6.776], [1.753, 7.31, 6.058], [1.969, 5.676, 11.73], [8.569, 2.27, 18.348], [5.573, 9.389, 10.292], [9.83, 2.774, 5.755], [2.514, 5.866, 5.881], [5.71, 3.415, 8.229], [7.796, 3.676, 17.946], [3.059, 1.072, 14.232], [7.04, 8.724, 6.055], [9.749, 4.787, 13.513], [3.367, 2.142, 13.064], [8.46, 1.379, 8.236], [5.538, 3.852, 9.759], [1.666, 10.64, 13.92], [4.424, 7.41, 6.801], [0.142, 0.717, 14.156], [5.634, 8.903, 5.251], [7.086, 6.21, 10.751], [0.552, 3.898, 13.449], [9.16, 6.843, 7.594], [8.917, 5.226, 5.543], [3.939, 9.265, 10.588], [7.997, 7.236, 9.88], [3.354, 1.25, 6.732], [6.888, 8.104, 7.576], [3.477, 5.551, 12.389], [7.098, 3.296, 5.959], [4.581, 2.198, 6.22], [8.854, 0.055, 7.386], [1.729, 7.452, 17.79], [8.191, 2.639, 12.618], [1.863, 7.658, 7.678], [8.007, 5.057, 11.43], [6.411, 7.223, 11.832], [8.064, 3.404, 11.25], [8.114, 7.74, 5.308], [9.163, 2.315, 23.3], [8.649, 9.408, 17.049], [7.448, 5.804, 19.797], [6.354, 2.313, 23.35], [9.164, 5.818, 23.297], [7.703, 9.394, 19.69], [1.424, 4.064, 21.538], [3.919, 9.314, 23.301], [5.18, 9.191, 19.413], [6.717, 5.99, 17.512], [1.418, 9.178, 16.636], [10.458, 11.062, 22.926], [10.088, 8.722, 15.835], [1.059, 4.148, 19.387], [3.914, 2.32, 23.296], [4.906, 6.492, 19.044], [7.791, 2.315, 21.827], [4.85, 4.2, 17.315], [3.955, 7.563, 21.341], [2.133, 2.303, 19.665], [9.169, 9.316, 23.3], [5.412, 2.418, 19.248], [1.826, 3.987, 17.471], [3.911, 5.818, 23.301], [6.353, 5.813, 23.351], [3.948, 4.071, 21.341], [5.988, 4.463, 18.903], [5.208, 7.564, 22.927], [5.327, 9.476, 15.988], [2.542, 5.816, 21.825], [8.716, 5.493, 17.189], [6.762, 7.598, 19.044], [3.653, 8.024, 18.975], [6.674, 4.065, 21.537], [10.46, 7.564, 22.922], [-0.003, 5.962, 16.196], [7.88, 5.726, 15.34], [4.152, 10.446, 14.63], [1.496, 4.227, 14.758], [9.2, 4.063, 21.343], [1.925, 5.892, 16.372], [0.731, 2.68, 16.236], [7.79, 5.815, 21.826], [6.315, 10.995, 19.101], [9.203, 11.063, 21.343], [1.104, 5.815, 23.348], [8.054, 0.88, 17.624], [1.054, 11.032, 19.283], [1.103, 2.314, 23.354], [6.36, 9.316, 23.352], [6.677, 11.064, 21.535], [5.203, 4.065, 22.924], [5.704, 4.193, 14.377], [7.874, 1.987, 19.772], [6.679, 7.566, 21.54], [5.211, 11.063, 22.925], [1.427, 11.065, 21.538], [3.953, 11.061, 21.344], [2.146, 9.313, 19.746], [9.203, 7.566, 21.34], [10.244, 2.28, 18.419], [2.546, 9.316, 21.827], [2.54, 2.315, 21.827], [10.098, 5.291, 18.808], [2.062, 5.803, 19.747], [1.43, 7.566, 21.533], [8.794, 7.49, 18.019], [10.454, 4.063, 22.927], [2.008, 11.075, 17.589], [7.795, 9.315, 21.828], [1.11, 9.313, 23.35], [3.685, 8.831, 17.079], [7.934, 3.734, 14.416], [5.708, 5.762, 15.754], [5.28, 11.111, 17.346], [10.536, 0.771, 15.785], [2.625, 2.028, 10.218], [3.845, 4.026, 13.792], [10.444, 9.598, 18.282], [2.761, 2.044, 15.542], [3.445, 7.41, 13.763], [3.817, 2.251, 17.687], [0.268, 2.31, 13.774], [10.102, 6.933, 14.211], [4.34, 8.719, 12.168], [8.571, 8.085, 13.421], [5.281, 7.684, 15.031], [1.849, 7.693, 15.236], [0.107, 7.415, 19.4], [9.468, 3.471, 16.091], [6.721, 8.782, 17.331], [3.592, 5.615, 15.214]]}, "notes_on_the_results": {"known_limit": "Where our DFT code holds a lanthanide's 4f shell in the core, it uses pslibrary's PAW files with an added f projector. That projector was set by agreement with VASP, so a repeat in VASP isn't wholly independent. "}, "run_times": ["melt and quench of 2 cells with the learned potential PET-MAD, 64 runs (164 atoms): 1,965 to 4,419 s each on 4 vCPUs (AMD EPYC, Intel Xeon).", "r²SCAN relaxation in our DFT code, 128 runs (164 atoms): 109 to 863 s each on 16 vCPUs (AMD EPYC, Intel Xeon).", "HSE06 single point in our DFT code, 4 runs (164 atoms): 542 to 845 s each on 16 vCPUs (AMD EPYC, Intel Xeon)."]}